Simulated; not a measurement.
{"formula": "Re2O5(SO4)2", "space_group": "Pbcm", "property": "relaxed structure and formation energy", "method": {"name": "r²SCAN+rVV10", "program": "our DFT code", "known_error": "On layered crystals in our tests, it missed measured formation enthalpies by 0.08 eV per atom and volumes by 1.9% on average. Its competing phases and elements may have used any of our builds. Put on one zero, their energies agreed within 0.13 meV per atom in nine of ten, but about one magnetic run in fifty ended in another state."}, "notes": ["A learned potential took the relaxation's first steps, and DFT finished it. No distortion of lower symmetry was looked for, except any that an order of spins or orbitals brings, so the crystal may be unstable against one.", "The values with spin–orbit coupling rest on a further run, with no atom moved. All the others leave it out. In our tests on six compounds, our DFT code and VASP differed by 0.01 eV per atom on average in the coupling's effect on the formation energy.", "The hull is built from a list of measured and predicted phases of these elements, in the same method. Most of those were relaxed by a learned potential and then loosely by DFT, which in a few left the potential's cell as it was.", "In our tests the cohesive energies of 22 transition metals missed by 0.4 eV per atom on average, and a compound carries its elements' errors in proportion.", "A label such as S1 counts that element's sites, in the structure's order.", "The formation energy is relative to hcp Re, orthorhombic S₈ and O₂ molecules.", "The gap in r²SCAN+rVV10 is typically 20 to 30% too narrow, by our tests.", "With spin–orbit coupling a gap in r²SCAN+rVV10 is usually too narrow, so it needn't be nearer the real one than the gap without."], "caution": "Some of these results are doubtful; see the notes after them.", "structure": {"cell": {"a": 7.062, "b": 7.145, "c": 16.888}, "sites": [["Re", "8e", 0.233, 0.1577, 0.1021], ["S", "4c", 0.643, 0.25, 0], ["S", "4d", 0.2627, 0.872, 0.25], ["O", "4c", 0.1916, 0.25, 0], ["O", "4d", 0.0608, 0.8775, 0.25], ["O", "4d", 0.3647, 0.7016, 0.25], ["O", "8e", 0.0049, 0.1151, 0.1239], ["O", "8e", 0.2322, 0.6094, 0.5361], ["O", "8e", 0.2755, 0.1421, 0.6503], ["O", "8e", 0.3397, 0.5075, 0.6792], ["O", "8e", 0.4763, 0.6569, 0.0605]], "relaxed_in": "r²SCAN+rVV10", "before_relaxation": {"source": "a measured one from the Crystallography Open Database", "space_group": "Pbcm", "cell": {"a": 7.154, "b": 7.162, "c": 16.855}, "sites": [["Re", "8e", 0.2355, 0.156, 0.1016], ["S", "4c", 0.6383, 0.25, 0], ["S", "4d", 0.2664, 0.8745, 0.25], ["O", "4c", 0.1933, 0.25, 0], ["O", "4d", 0.0677, 0.8792, 0.25], ["O", "4d", 0.3647, 0.7039, 0.25], ["O", "8e", 0.01, 0.1088, 0.1232], ["O", "8e", 0.239, 0.6108, 0.5361], ["O", "8e", 0.2725, 0.1443, 0.6512], ["O", "8e", 0.3433, 0.5071, 0.6796], ["O", "8e", 0.479, 0.6586, 0.0605]]}}, "values": {"formation_energy_eV_per_atom": -1.476, "energy_above_hull_meV_per_atom": 0, "cohesive_energy_eV_per_atom": 4.96, "band_gap_eV": 2.6, "gap_is_direct": true, "least_direct_gap_eV": 2.6, "density_g_per_cm3": 5.02, "volume_Å3_per_atom": 12.53, "magnetic_order": "none", "formation_energy_with_spin_orbit_eV_per_atom": -1.466, "band_gap_with_spin_orbit_eV": 2.49, "least_direct_gap_with_spin_orbit_eV": 2.49, "dimensions_of_bonding": 2, "is_polar": false, "nearest_neighbours_Å": {"S–O": 1.41, "Re–O": 1.67}, "neighbours": {"Re": "6 O (4 at 1.67 to 1.91 and 2 at 2.17 to 2.21 Å) [ReO₆ octahedron, uneven bonds, angles 79 to 103°]", "S1 and S2": "4 O at 1.41 to 1.57 Å", "O1": "2 Re at 1.87 Å (162° apart)", "O2 and O3": "1 S at 1.41 to 1.43 Å", "O4 and O6": "1 Re at 1.67 to 1.68 Å", "O5 and O8": "1 S at 1.47 to 1.48 Å and 1 Re at 2.17 to 2.21 Å (S–O–Re 139 to 143°)", "O7": "1 S at 1.57 Å and 1 Re at 1.91 Å (S–O–Re 136°)"}, "shortest_distances_of_other_pairs_Å": {"Re–Re": 3.69}, "lowest_mixture_of_other_formulas": [{"formula": "Re2O7", "space_group": "P2_12_12_1", "share_of_atoms": 0.529, "formation_energy_eV_per_atom": -1.647, "structure_is_from": "the Materials Project"}, {"formula": "SO3", "space_group": "P2_1/c", "share_of_atoms": 0.471, "formation_energy_eV_per_atom": -1.164, "structure_is_from": "the Materials Project"}], "energy_above_that_mixture_meV_per_atom": -57}, "measured": ["Measured at 153 K: a = 7.154 Å, b = 7.162 Å and c = 16.855 Å (Betke and Wickleder, Inorganic Chemistry, 2011; COD 4324294). The relaxed volume is 1.3% smaller. In the measured cell, the relaxed fractional coordinates put every atom within 0.06 Å of its measured place.", "Measured: volume 12.70 Å³/atom (153 K, diffraction)."], "notes_on_the_results": {"notes": ["Through its 6 O, Re shares corners with 1 Re (Re–O–Re 162°) and 3 S. Through its 4 O, S1 shares corners with 4 Re. Through its 4 O, S2 shares corners with 2 Re.", "The strongest bonds, judged by their lengths, form layers, and the shortest contact between those is O–O at 2.74 Å.", "Another structure of this formula, a measured one (COD 4324293) in space group Pba2, lies 3 meV per atom above the crystal, which counts as a tie, and its volume is about 11% larger.", "The relaxed crystal is itself among the listed phases, one from the Materials Project, and the Materials Project or the COD lists a sample in its space group.", "No moments survive from a start with parallel spins.", "The band gap is direct, at Γ.", "Its band edges weren't searched for again with spin–orbit coupling, so its gap with that may be too wide."]}, "run_times": {"relaxation_and_ground_state": ["The learned potential PET-MAD, first guess at the structure, which DFT may not use (68 atoms): 25 s on 4 vCPUs (AMD EPYC).", "Our DFT code, r²SCAN+rVV10 single point, 2 runs (68 atoms): 7 s (8 k-points) and 27 s (12 k-points, spin-polarised) on 16 vCPUs (Intel Xeon).", "Our DFT code, r²SCAN+rVV10 relaxation, 2 runs (68 atoms): 33 s (12 k-points, 10 steps) and 49 s (60 k-points, 2 steps) on 16 vCPUs (Intel Xeon).", "Our DFT code, r²SCAN+rVV10 single point with band energies, 3 runs (68 atoms, 12 k-points): from 12 s (bands at 6 k-points) to 33 s (bands at 33 k-points) on 16 vCPUs (Intel Xeon), summing to 72 s.", "Our DFT code, r²SCAN+rVV10+SOC single point with band energies (68 atoms, 8 k-points, bands at 10 k-points): 68 s on 16 vCPUs (Intel Xeon).", "Together these used 70 vCPU-minutes."]}}